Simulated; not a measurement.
{"formula": "Cs2CdBr4", "space_group": "P2_1/c", "property": "electronic permittivity and Born charges", "method": {"name": "HSE06 perturbation theory, with the ions held, on the structure from r²SCAN+rVV10", "program": "dft", "known_error": "In our tests of HSE06 on 19 crystals without moments, the electronic permittivity was typically 2% from the measured one, and at worst 35% too low."}, "notes": ["The indices and the reflectance, at normal incidence, hold well below the gap and above the vibrations, and the polarisability is by Clausius and Mossotti's relation. A single permittivity is a mean over directions, and the single index and the reflectance follow from the mean electronic permittivity. The principal indices are listed lowest first, and the birefringence is their spread.", "Tensors have x along a and y in the plane of a and b, and a Born tensor is that of the atom at its site's listed position, with a row for each direction of the field. An element's sites are numbered in the structure's order.", "The structure's stability wasn't tested in HSE06.", "The remaining notes are on the crystal's structure and ground state.", "The gap of a halide in r²SCAN+rVV10 is typically 25 to 35% too narrow, by our tests."], "caution": "Some of these results are doubtful; see the notes after them.", "values": {"electronic_permittivity": 2.84, "refractive_index": 1.69, "principal_refractive_indices": [1.673, 1.68, 1.704], "birefringence": 0.031, "reflectance_below_the_gap": 0.065, "electronic_polarisability_Å3_per_formula_unit": 24.9, "electronic_permittivity_tensor": [[2.8, 0, -0.01], [0, 2.9, 0], [-0.01, 0, 2.82]], "born_charges_e": [{"site": "Cs1", "mean": 1.32, "tensor": [[1.25, -0.02, 0.03], [-0.04, 1.34, 0], [-0.05, 0.04, 1.37]]}, {"site": "Cs2", "mean": 1.31, "tensor": [[1.26, 0.02, -0.05], [0, 1.46, 0.01], [0.02, 0.02, 1.23]]}, {"site": "Cd", "mean": 1.95, "tensor": [[1.89, 0.06, -0.08], [0.05, 2.03, 0], [-0.04, -0.04, 1.91]]}, {"site": "Br1", "mean": -1.15, "tensor": [[-0.95, -0.04, -0.12], [-0.03, -1.02, -0.22], [-0.13, -0.27, -1.49]]}, {"site": "Br2", "mean": -1.17, "tensor": [[-1.24, -0.17, 0.4], [-0.12, -1.11, 0.17], [0.35, 0.11, -1.15]]}, {"site": "Br3", "mean": -1.13, "tensor": [[-0.84, 0.01, 0.04], [0.03, -1.64, -0.01], [0.02, 0.01, -0.9]]}, {"site": "Br4", "mean": -1.13, "tensor": [[-1.36, -0.19, -0.22], [-0.11, -1.07, -0.1], [-0.18, -0.06, -0.97]]}]}, "structure": {"cell": {"a": 7.709, "b": 10.191, "c": 15.811, "beta": 117.85}, "sites": [["Cs", "4e", 0.0537, 0.0114, 0.3263], ["Cs", "4e", 0.3762, 0.1152, 0.1088], ["Cd", "4e", 0.3315, 0.7202, 0.0741], ["Br", "4e", 0.1167, 0.6683, 0.4097], ["Br", "4e", 0.2219, 0.6896, 0.6952], ["Br", "4e", 0.3278, 0.0324, 0.5842], ["Br", "4e", 0.3201, 0.1817, 0.8682]], "relaxed_in": "r²SCAN+rVV10", "starting_structure": "a calculated one from the Materials Project"}, "ground_state": {"method": "r²SCAN+rVV10", "program": "dft", "energy_above_hull_meV_per_atom": 21, "magnetic_order": "none"}, "notes_on_the_results": {"notes": ["Those differ slightly, which adds to the error of any difference between the runs, and can by itself fail a check.", "The field's k-mesh was a little too coarse. So HSE06's response is corrected by two thirds of the change that r²SCAN shows from that mesh to a converged one, since HSE06's electronic permittivity changed by about that share in our tests. Uncorrected, the mean electronic permittivity is 2.82.", "The remaining notes are on the crystal's structure and ground state.", "Another structure of this formula, one built by analogy with a form of Cs₂CdCl₄, in space group I4/mmm, lies 15 meV per atom below the crystal."]}, "run_times": {"this_property": ["HSE06 single point (28 atoms, 4 k-points): 61 s on 16 vCPUs (Intel Xeon).", "HSE06 DFPT permittivity and Born charges with their ground state (28 atoms, 4 k-points): 27 min on 32 vCPUs (Intel Xeon).", "r²SCAN DFPT permittivity and Born charges with their ground state (28 atoms, 4 k-points): 69 s on 16 vCPUs (AMD EPYC).", "r²SCAN DFPT permittivity and Born charges with their ground state (28 atoms, 12 k-points, further k-points of its own for the field's response): 57 s on 16 vCPUs (Intel Xeon).", "Together these used 15 vCPU-hours."]}}